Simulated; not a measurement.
{"step": "cyclo[CH2CH2CHCHCH]* → CpH* + H*", "abbreviations": {"CpH": "cyclopentadiene, C5H6"}, "face": "Mo(321)", "about": "Part of a network of reactions for the thermal atomic layer deposition of Mo on itself. The slab was cut from the crystal at rev-vdW-DF2's lattice (a = 3.149 Å), and is 8.2 Å thick, with its lowest 45% of atoms held. It has narrow (110) terraces, between close-packed steps. In rev-vdW-DF2's tests of this slab with Cl, CO and an adatom, a finer k-mesh than the energies' moved an energy of adsorption by up to 0.02 eV (0.9%), a wider cell (where the site was the same) by 0.010 eV (0.5%), and more held layers by 0.007 eV (0.4%), where the percentages are of those energies' mean size.", "method": "Plane-wave PAW DFT in our DFT code. rev-vdW-DF2 made the structures and vibrations, from starts that learned potentials proposed, and r²SCAN+rVV10, optB88-vdW and RPBE are single points on those structures. optB88-vdW is close kin to rev-vdW-DF2, so their agreement shows little, and RPBE has no dispersion, so it binds large fragments too weakly. A star marks what is adsorbed. Each fragment is alone in its cell on a clean face, where a film that grows is crowded and rough. Energies are electronic, with no zero-point energy unless they say so. The slab is Mo66, with its lowest 30 atoms held, in a cell of 1.11 nm² by 25 Å, with a dipole correction. Its k-mesh is 2×2 shifted for structures and 3×3 for energies, which are extrapolated from a Gaussian smearing of 0.2 eV. Each energy had a search for lower electronic states. rev-vdW-DF2's also tested for a magnet, and the other methods have spin only where it found one. Wavenumbers are with the slab held still, so by the reduced mass the stretch of a bond to one of its atoms is too low, by up to about half where that atom is much the lighter. Reactants and products are each at their lowest found, and apart, from runs that aren't among those timed here. Atoms count as bonded within 1.22 times the sum of their covalent radii plus 0.1 Å, and hollows of different stacking aren't told apart.", "search": "The learned potential PET-MAD began 18 scans and 40 guesses with the bonds half made, and refined the lowest, which it also tried at 24 other places. Another learned potential climbed from 32 copies of the lowest tops. DFT tried 4 of the lowest paths, and a lower one may exist. Moves between sites and conformers are taken to be faster than the step. One calculator jumped between all these structures, which is the likely cause of any warning on its trajectory's energy.", "known_errors": ["Against 15 barriers of small molecules on Ru, Rh, Ir and NiAl, derived from measurements (three are those of functionals that match molecular beams, one of them RPBE), the mean absolute error was 0.41 eV (46% of the mean size) in rev-vdW-DF2, 0.50 (55%) in r²SCAN+rVV10, 0.35 (39%) in optB88-vdW and 0.16 (18%) in RPBE. On average rev-vdW-DF2 put the 7 from the gas 0.56 eV (77%) too low, the 5 splittings on the surface 0.29 eV (31%) too low and the 3 recombinations 0.28 eV (22%) too high. In rev-vdW-DF2, 29 differences between them of over 0.2 eV (0.87 on average) were 58% off, and 86% had the right sign. So rev-vdW-DF2 missed our pass mark (0.2 eV and 25%, with differences under 50% off and 85% right in sign). RPBE met it. Trends between faces are barely tested. No measured case had a halogen, a precursor or a large ligand, or was on Mo or a silicide.", "A random 162 steps were searched again on PET-MAD alone, about three times as hard and from another seed. In rev-vdW-DF2 its top was over 0.1 eV lower (about 14% of a typical barrier) in 24, and that much higher in 11. Only 10 of the lower ones were converged saddles that lead to the products, and those were at most 0.5 eV lower.", "As a test of the program alone, VASP made r²SCAN+rVV10 single points on the same structures for 1099 steps of smaller fragments without spin. Its barriers differed from our DFT code's by a mean 0.004 eV (0.6% of their mean size), and by at most 0.03."], "outcome": "The top is a saddle that was converged on DFT's forces, with a negative curvature along its mode. DFT relaxations from its two sides gave the structures before and after it. Those could stop at 0.05 eV/Å, so either may be a shelf and no true minimum.", "top_above_the_reactants_eV": {"rev-vdW-DF2": 0.31, "r²SCAN+rVV10": 0.35, "optB88-vdW": 0.4, "RPBE": 0.47, "range": "0.16 eV, 42% of their mean size (0.09 eV without RPBE)"}, "reaction_energy_eV": {"rev-vdW-DF2": -0.47, "r²SCAN+rVV10": -0.54, "optB88-vdW": -0.4, "RPBE": -0.29, "range": "0.25 eV, 59% of their mean size (0.14 eV without RPBE)", "signs": "agree"}, "rates": {"about": "By transition-state theory, at kT/h over the highest in free energy of the top and the two sides, with no tunnelling, diffusion or count of equivalent paths. Where two fragments meet, a constant is per site, and is to be multiplied by both coverages. The adsorbate's atoms vibrate harmonically on a rigid slab, with imaginary modes and those under 50 cm⁻¹ raised to that, which understates the entropy of what is loosely bound.", "°C": [200, 300, 400], "forward": {"rev-vdW-DF2_zero_point_change_to_the_top_eV": -0.13, "rev-vdW-DF2_prefactor_over_the_top_at_300_°C_per_s": "2.6e+12", "log10_rate_constant_per_s": {"rev-vdW-DF2": [10.5, 10.9, 11.1], "r²SCAN+rVV10": [10.1, 10.5, 10.8], "optB88-vdW": [9.5, 10.1, 10.4], "RPBE": [8.8, 9.5, 10.0], "range": [1.7, 1.4, 1.1], "range_without_RPBE": [1.0, 0.8, 0.7]}}, "backward": {"rev-vdW-DF2_zero_point_change_to_the_top_eV": 0.02, "rev-vdW-DF2_prefactor_over_the_top_at_300_°C_per_s": "6.8e+12", "log10_rate_constant_per_s": {"rev-vdW-DF2": [4.3, 5.8, 6.9], "r²SCAN+rVV10": [3.1, 4.8, 6.0], "optB88-vdW": [4.0, 5.6, 6.7], "RPBE": [4.5, 6.0, 7.0], "range": [1.4, 1.2, 1.0], "range_without_RPBE": [1.2, 1.0, 0.9]}}}, "in_rev-vdW-DF2": {"apart": {"cyclo[CH2CH2CHCHCH]*": "C to 1 Mo; C to 2 Mo (×2)", "CpH*": "C to 1 Mo; C to 2 Mo (×3)", "H*": "H to 2 Mo"}, "along_the_path": {"before": {"eV_against_the_top_on_the_structures_mesh": -0.31, "parting_C8–H10_Å": 1.1, "bonded": "C to 1 Mo; C to 2 Mo (×2)"}, "top": {"eV_against_the_top_on_the_structures_mesh": 0.0, "parting_C8–H10_Å": 1.53, "bonded": "C to 1 Mo (×3); C to 2 Mo; H to 1 Mo"}, "after": {"eV_against_the_top_on_the_structures_mesh": -0.47, "parting_C8–H10_Å": 3.02, "bonded": "C to 1 Mo (×3); C to 2 Mo; H to 3 Mo"}}, "at_the_top": {"bonds_to_the_slab_Å": {"C1–Mo(s)": [2.25], "C3–Mo(s)": [2.34, 2.4], "C8–Mo(s)": [2.37], "H10–Mo(s)": [1.86], "C11–Mo(s)": [2.26]}, "own_bonds_Å": {"C1–C3": 1.46, "C3–C5": 1.54, "C5–C8": 1.52, "C1–C11": 1.43, "C8–C11": 1.46}, "bader_charge_e": -0.72, "bader_charges_e": {"C1": -0.15, "C3": -0.32, "C5": 0.05, "C8": -0.11, "C11": -0.2}, "work_function_eV": {"clean": 4.45, "with_it": 3.96}, "d_band_centre_of_the_bonded_atoms_when_clean_eV": -0.15, "largest_move_of_a_slab_atom_Å": 0.21, "wavenumbers_cm-1": "870i 83 94 122 256 337 351 471 571 650 726 738 746 796 879 890 915 974 986 997 1008 1041 1119 1166 1228 1250 1311 1337 1434 1480 2841 2869 2958 3025 3058 3126", "structure_Å": "C1 0.00 0.00 2.27; H2 -0.81 -0.69 2.49; C3 1.40 -0.35 2.04; H4 1.69 -1.40 2.28; C5 2.24 0.84 2.54; H6 3.22 0.92 2.05; H7 2.38 0.83 3.64; C8 1.28 1.93 2.07; H9 1.49 2.99 2.23; H10 1.72 2.04 0.61; C11 -0.08 1.43 2.28; H12 -0.94 2.03 2.60; Mo(s) 0.46 0.74 0.20; Mo(s) 2.40 -1.22 0.04"}}, "run_times": ["a search for a fragment's poses with the learned potential PET-MAD (78 atoms): 818 s on 16 vCPUs (Intel Xeon).", "a search for a step's saddles with the learned potential PET-MAD (78 atoms): 220 s on 16 vCPUs (Intel Xeon).", "rev-vdW-DF2 search for a saddle and its ends in our DFT code, with the learned potential PET-MAD choosing the steps, 2 runs (78 atoms): 703 to 2,710 s each on 16 vCPUs (Intel Xeon).", "rev-vdW-DF2 relaxation of a slab in our DFT code (66 atoms): 29 s on 16 vCPUs (AMD EPYC).", "rev-vdW-DF2 single point on a slab in our DFT code, with a search for lower electronic states, 3 runs (66 to 78 atoms): 16 to 320 s each on 16 vCPUs (AMD EPYC).", "r²SCAN+rVV10 single point on a slab in our DFT code, with a search for lower electronic states, 2 runs (66 to 78 atoms): 117 to 335 s each on 16 vCPUs (AMD EPYC, Intel Xeon).", "optB88-vdW single point on a slab in our DFT code, with a search for lower electronic states, 2 runs (66 to 78 atoms): 36 to 63 s each on 16 vCPUs (AMD EPYC).", "RPBE single point on a slab in our DFT code, with a search for lower electronic states, 2 runs (66 to 78 atoms): 34 to 47 s each on 16 vCPUs (AMD EPYC).", "searches for saddles and their ends with a learned potential, and not DFT (78 atoms): 14 s on one shared H100.", "rev-vdW-DF2 force constants of an adsorbate by finite differences in our DFT code, 2 runs (78 atoms): 619 to 1,115 s each on 16 vCPUs (AMD EPYC, Intel Xeon)."]}